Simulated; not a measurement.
{"title": "HCl splitting its H–Cl bond, from starts over In and O, on fluorinated bixbyite In₂O₃(111), with 3.4 bridging F per nm²", "sort": "an etchant's dissociation", "process": "chemical etching, by neutral molecules or atoms in a vacuum, with no ions, light or solvent", "equation": "the surface + HCl(g) → Cl (on 3 In) + H (on 1 O)", "notation": "A star marks an atom that is bound to the rest of the solid, a dot a dangling bond, and (g) one molecule or atom in the gas.", "surface": "fluorinated bixbyite In₂O₃(111), with 3.4 bridging F per nm².", "molecules": ["HCl, hydrogen chloride"], "series": [{"series": "A molecule parts over two of the surface's atoms (the proton's relay: none; the surface: fluorinated bixbyite In₂O₃(111), with 3.4 bridging F per nm²; the atoms to which its halves are drawn: In and O)", "what_changes": "the etchant", "here": "HCl"}, {"series": "A molecule parts over two of the surface's atoms (the etchant: HCl; the proton's relay: none; the atoms to which its halves are drawn: a cation and O)", "what_changes": "the surface and its site", "here": "fluorinated bixbyite In₂O₃(111), with 3.4 bridging F per nm²; In and O"}], "method": {"slab": "The slab was cut from the bulk crystal, with 3 trilayers, of which the lowest is held. Some of the top layer's O were each exchanged for two F, at places that were sought with the learned potential PET-MAD and ranked in r²SCAN+rVV10. Its back has the same ending, which is held too. For this record DFT relaxed all but the 43 held atoms of the slab's 126 (In₄₈O₆₆F₁₂), in a periodic cell of 14.32 by 14.32 Å at 120° (1.78 nm²) that is 25 Å high. The cell's sides and the held atoms' places were set beforehand, with our DFT code, another plane-wave PAW code.", "dft": "Plane-wave PAW DFT in VASP 6.6.1, with a cutoff of 500 eV, the Γ point alone, Gaussian smearing of 0.01 eV and a dipole correction. Each gas is one molecule in a box, at the same cutoff. The PAW datasets are VASP's Cl_h, F_GW_new, H_GW, In_d and O_GW_new, whose projectors are applied in real space on slabs. Structures were converged on r²SCAN+rVV10's own forces, to 0.03 eV/Å unless a doubt says otherwise, by our optimiser, in which a learned potential only chooses the next point. Each energy is then a single point from a fresh start, with its total moment held at a whole number. Where a closed shell on a slab had orbitals that polarise easily, or a narrow gap, a start with opposed moments was tried too, and a triplet if that won, if the gap was narrow or, in r²SCAN+rVV10, if one atom had filled and empty levels close together. A molecule with a small gap was tried at other total moments. Other methods began from r²SCAN+rVV10's moments, and on a slab kept an open shell's total. The lowest state is given, and that search can miss a lower one. The values in HSE06-D3(BJ), rev-vdW-DF2 and RPBE are such single points on r²SCAN+rVV10's structures, and not those methods' own minima or saddles. RPBE has no dispersion term, so can put a state that dispersion binds, as it does a large adsorbed molecule, far too high. Short launches in RPBE start each run, seed its spins, and print the charges of r²SCAN+rVV10's orbitals, which they then hold still. Their energies and forces, of which VASP can warn, aren't used. HSE06's exact exchange is on VASP's coarser grid (PRECFOCK = Fast), which by an estimate puts about 1% of such cases off by 0.02 to 0.05 eV, or over 10% of a small value.", "search": "Paths were searched with the potential PET-MAD (PET-MAD-S 1.6, learned from r²SCAN without spin), with D3(BJ) added. From 5 choices of reacting atoms it relaxed 80 poses with the bonds half made, tried to climb from 9 of them to saddles, and drove the bonds from 10 other starts, and found 10 paths, repeats included. The choices were of these sorts: over two bonded atoms; over two atoms that aren't bonded. One of the lowest paths was then tried in DFT. A lower path, or another reaction altogether, may exist. Any barrier between the gas and the path's start wasn't searched for in DFT. Beside those counts, a second search from 26 new starts, with another learned potential, offered DFT two further paths.", "zero_point_terms": "They are harmonic, from the vibrations of 10 atoms at and around the reacting bonds, with all the others held. DFT's are from central differences of 0.03 Å, which soften the turning of an X–H, so that a free H₂'s or HF's reads up to about 200i cm⁻¹. "}, "known_errors": ["This sort of step hasn't been checked against measurements. Where 17 saddles from the same search were set against experiments, mostly for small molecules on silicon and metals, r²SCAN+rVV10's energy from the gas was off by 0.38 eV on average (70% of their mean size), and too low in 16. These checks, and any counts of repeated searches, are from calculations in our DFT code, another code. The quickest 26 of 28 steps that were searched afresh in both codes had the same sort of outcome, though in one a search found only a part of the path. Their r²SCAN+rVV10 barriers and other energies differed by a mean 0.018 eV (under 2%), and by at most 0.05 eV but for two reaction energies (0.13 and 0.28 eV), whose searches probably found different products. The other 2 weren't compared.", "In a random 44 steps with a whole barrier, a harder search from another seed moved that by a mean 0.04 eV (3%), and lowered no highest saddle by over 0.05 eV, but in two it found only a barrier 0.3 or 0.5 eV (5 or 48%) higher. Of eight with a partial or stray path, it lowered one by 1.05 eV (75% of those barriers' mean). Of 11 with no barrier, it gave a saddle in one. ", "Energies are electronic ones, extrapolated to no smearing, with no zero-point, thermal or entropy terms and no spin–orbit coupling. They hold for this slab and coverage, and the slab's size wasn't varied for this case."], "reacting_bonds": {"mechanism_searched": "The molecule's Cl is drawn towards In, but may end elsewhere. Its H is drawn towards O, but may end elsewhere.", "site_and_mechanism": "over two bonded atoms", "bonds_to_break": ["Cl127–H128"], "pairs_that_the_search_drew_together": ["In96–Cl127", "O112–H128"]}, "outcome": "No barrier was found along this path. DFT followed it downhill to the reacted state. It starts 0.25 eV below the reactants apart, with the gas's nearest atom 2.5 Å from one of the surface's. The gas can also stay whole, as the adsorbed complex, and the barrier from that is unknown.", "values": [{"quantity": "barrier from the path's start to its end", "definition": "No saddle was found, in r²SCAN+rVV10. The other methods didn't test that.", "eV": {"r²SCAN+rVV10": 0.0}}, {"quantity": "adsorption energy", "definition": "The energy of the adsorbed complex less that of the reactants apart. It's negative where the gas binds, before it reacts. Only places near the reacting sites were searched.", "eV": {"r²SCAN+rVV10": -0.43, "HSE06-D3(BJ)": -0.43, "rev-vdW-DF2": -0.35, "RPBE": -0.04}, "agreement": "The slab's 3 methods with dispersion agree on the sign, and span 0.08 eV, or 19% of r²SCAN+rVV10's value. RPBE, without dispersion, has the same sign as r²SCAN+rVV10.", "zero_point_term_to_add_eV": {"r²SCAN+rVV10": 0.04}}, {"quantity": "reaction energy", "definition": "The energy of the path's end less that of the reactants apart. It's negative where the step releases energy. The product is the minimum in which this path ends, and may not be the lowest.", "eV": {"r²SCAN+rVV10": -1.76, "HSE06-D3(BJ)": -1.72, "rev-vdW-DF2": -1.51, "RPBE": -0.94}, "agreement": "The slab's 3 methods with dispersion agree on the sign, and span 0.25 eV, or 14% of r²SCAN+rVV10's value. RPBE, without dispersion, has the same sign as r²SCAN+rVV10.", "zero_point_term_to_add_eV": {"r²SCAN+rVV10": 0.15}}], "notes": ["A separate search over sites and conformers found no product of this equation alone that lies more than 0.05 eV below this path's."], "states": {"about": "All of these are r²SCAN+rVV10's, unless a key names another method. An atom's number is its place in the cell, and a bonded neighbour is any atom within about 1.3 times the sum of the covalent radii, which at a saddle can be a mere contact. Energies count from the surface before the step, with any arriving gas far away. Stiff vibrations are the harmonic ones above 1300 cm⁻¹, of the atoms around the reacting bonds alone. A slab's gap and edges are those of the whole thin slab at its k-points, surface states and underside included, so they aren't the material's own. Where a molecule has no bound empty level, its LUMO is a state of its box. The dipole is the whole cell's, and is positive where its positive end is on top. Bader's charges are from VASP's smooth valence density, in basins that critic2 found, and in tests lay up to 0.23 e from those of our DFT code (about 6% of Si's, and 10% of H's). ", "in_order": [{"state": "the surface before the step", "is": "a minimum", "bonded_neighbours_Å": {"In96": "O95 2.07, O112 2.09, O73 2.21, O93 2.21, O90 2.24", "O112": "In96 2.09, In100 2.13, In103 2.15"}, "bader_charges_e": {"In96": 1.88, "O112": -1.21}, "gap_eV": {"r²SCAN+rVV10": 1.73, "HSE06-D3(BJ)": 2.7}, "band_edges_from_the_vacuum_eV": {"r²SCAN+rVV10": {"highest_filled": -7.26, "lowest_empty": -5.52}, "HSE06-D3(BJ)": {"highest_filled": -7.98, "lowest_empty": -5.27}}, "dipole_e_Å": -0.01}, {"state": "the arriving gas", "is": "a molecule of HCl", "lengths_Å": {"Cl127–H128": 1.28}, "stiff_vibrations_per_cm": [2979], "bonded_neighbours_Å": {"Cl127": "H128 1.28", "H128": "Cl127 1.28"}, "bader_charges_e": {"Cl127": -0.3, "H128": 0.3}, "homo_lumo_gap_eV": {"r²SCAN+rVV10": 7.79, "HSE06-D3(BJ)": 8.3}}, {"state": "the adsorbed complex", "is": "a minimum off the path, the lowest that was found with the gas whole, which may lie at another site", "energy_eV": -0.43, "lengths_Å": {"Cl127–H128": 1.37, "H128–O120": 1.51, "H128–In101": 2.76}, "stiff_vibrations_per_cm": [1775], "bonded_neighbours_Å": {"In101": "O113 2.12, O120 2.16, O92 2.21, O76 2.22, O85 2.24, F122 2.43", "O120": "In106 2.15, In101 2.16, In110 2.19", "Cl127": "H128 1.37", "H128": "Cl127 1.37"}, "bader_charges_e": {"In101": 1.94, "O120": -1.22, "Cl127": -0.51, "H128": 0.43, "sum over the atoms from the gas": -0.08}, "gap_eV": {"r²SCAN+rVV10": 1.69, "HSE06-D3(BJ)": 2.6}, "dipole_e_Å": -0.42}, {"state": "the path's start", "is": "no minimum, but the point from which DFT's free relaxation began, as the potential's search placed it", "energy_eV": -0.25, "lengths_Å": {"Cl127–H128": 1.28, "In96–Cl127": 3.98, "O112–H128": 2.54}}, {"state": "the path's end", "is": "a minimum", "energy_eV": -1.76, "lengths_Å": {"Cl127–H128": 3.64, "In96–Cl127": 2.64, "O112–H128": 0.97}, "stiff_vibrations_per_cm": [3735], "bonded_neighbours_Å": {"In96": "O95 2.07, O93 2.21, O73 2.25, O90 2.27, O112 2.28, Cl127 2.64", "O112": "H128 0.97, In96 2.28, In103 2.29, In100 2.30", "Cl127": "In96 2.64, In98 2.94, In97 3.04", "H128": "O112 0.97"}, "bader_charges_e": {"In96": 1.91, "O112": -1.31, "Cl127": -0.66, "H128": 0.67, "sum over the atoms from the gas": 0.01}, "gap_eV": {"r²SCAN+rVV10": 1.73, "HSE06-D3(BJ)": 2.7}, "dipole_e_Å": 0.02, "other_bonds_since_the_reactants": "In97–Cl127 and In98–Cl127 formed"}]}, "structures": {"about": "Positions in Å of the reacting groups and the atoms that hold them, with the vacuum along +z. The minima and saddles are r²SCAN+rVV10's. The slab is periodic in its plane, so two bonded atoms may be printed a cell apart.", "the path's start": "O73 -0.30 6.25 10.82; O90 0.25 3.93 12.55; O93 -1.87 7.62 12.86; O95 1.49 6.97 12.86; In96 -0.35 6.03 13.04; In97 2.11 9.09 13.01; In98 -1.77 9.69 13.01; In100 -1.71 3.06 13.13; In103 -3.68 6.35 13.36; O112 -2.02 5.05 13.85; Cl127 -0.75 5.94 17.00; H128 -1.63 5.28 16.35", "the path's end": "O73 -0.31 6.26 10.84; O90 0.18 4.03 12.63; O93 -2.00 7.56 12.73; O95 1.61 6.91 12.68; In96 -0.29 6.20 13.09; In97 2.06 9.04 13.07; In98 -1.68 9.62 13.09; In100 -1.66 2.99 13.08; In103 -3.78 6.43 13.28; O112 -2.07 5.08 13.98; Cl127 -0.08 8.03 14.98; H128 -2.08 5.00 14.94"}, "run_times": ["search for the step's paths with the learned potential PET-MAD and D3(BJ) (128 atoms): 935 s on 16 vCPUs (AMD EPYC).", "starts for a second search with the learned potential PET-MAD and D3(BJ) (128 atoms): 295 s on 8 vCPUs (AMD EPYC).", "searches for saddles and their ends with a learned potential, and not DFT (128 atoms): 15 s on one shared H100.", "single points on a second search's paths with the learned potential PET-MAD and D3(BJ) (128 atoms): 104 s on 4 vCPUs (AMD EPYC).", "r²SCAN+rVV10 relaxation in VASP, with the learned potential PET-MAD choosing the steps, 5 runs (126 to 128 atoms): 1,007 to 12,838 s each on 32 vCPUs (AMD EPYC, Intel Xeon).", "r²SCAN+rVV10 single point in VASP, after a rough start in RPBE, 7 runs (126 to 128 atoms): 645 to 934 s each on 32 vCPUs (AMD EPYC, Intel Xeon).", "r²SCAN+rVV10 relaxation of a molecule in VASP, with the learned potential PET-MAD choosing the steps (2 atoms): 57 s on 8 vCPUs (AMD EPYC).", "r²SCAN+rVV10 single point of a molecule in VASP, after a rough start in RPBE (2 atoms): 91 s on 8 vCPUs (AMD EPYC).", "r²SCAN+rVV10 search for saddles and their ends in VASP, with the learned potential PET-MAD choosing the steps (128 atoms): 5,187 s on 32 vCPUs (Intel Xeon).", "search for the lowest product with the learned potential PET-MAD and D3(BJ) (128 atoms): 327 s on 16 vCPUs (Intel Xeon).", "rev-vdW-DF2 single point of a molecule in VASP, after a rough start in RPBE (2 atoms): 48 s on 8 vCPUs (AMD EPYC).", "RPBE single point of a molecule in VASP, after a rough start in RPBE (2 atoms): 26 s on 8 vCPUs (AMD EPYC).", "HSE06-D3(BJ) single point of a molecule in VASP, after a rough start in RPBE (2 atoms): 37 s on 8 vCPUs (AMD EPYC).", "rev-vdW-DF2 single point in VASP, after a rough start in RPBE, 3 runs (126 to 128 atoms): 564 to 769 s each on 16 vCPUs (AMD EPYC).", "RPBE single point in VASP, after a rough start in RPBE, 3 runs (126 to 128 atoms): 399 to 784 s each on 16 vCPUs (AMD EPYC, Intel Xeon).", "HSE06-D3(BJ) single point in VASP, after a rough start in RPBE, 3 runs (126 to 128 atoms): 1,670 to 4,149 s each on 32 vCPUs (AMD EPYC, Intel Xeon).", "r²SCAN+rVV10 force constants by finite differences in VASP, 3 runs (126 to 128 atoms): 8,496 to 15,734 s each on 32 vCPUs (AMD EPYC).", "r²SCAN+rVV10 force constants by finite differences in VASP (2 atoms): 359 s on 8 vCPUs (AMD EPYC)."]}